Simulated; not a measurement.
{"formula": "Fr2AuI5", "space_group": "I4mm", "property": "Mössbauer parameters", "of": {"nucleus": "197Au"}, "method": {"name": "r²SCAN+rVV10", "program": "dft", "known_error": "Those of linear gold(I) were 11 to 38% too small, and those of square-planar gold(III) up to 1.9 mm/s off, most of all where the measured one is near zero."}, "notes": ["Spin–orbit coupling is left out, which can move the gradients at and beside Au and I. In our tests it moved some heavy elements' by next to nothing, and Bi's in Bi₂Se₃ by over half.", "The remaining notes are on the crystal's structure and ground state.", "Nearly all the compounds of Fr from which the hull is built are copies of like elements' compounds, so a missing competing phase is likelier than usual.", "With spin–orbit coupling a gap in r²SCAN+rVV10 is usually too narrow, so it needn't be nearer the real one than the gap without."], "caution": "The crystal's structure or ground state is in some doubt; see the notes after the results.", "values": {"sites": {"Au": {"isomer_shift_mm_per_s": null, "quadrupole_splitting_mm_per_s": 0.53, "Vzz_1e21_V_per_m2": 4.97, "asymmetry": 0, "Vzz_axis": "along c"}}}, "structure": {"cell": {"a": 8.414, "c": 10.589}, "sites": [["Fr", "4b", 0, 0.5, 0], ["Au", "2a", 0, 0, 0.23], ["I", "2a", 0, 0, 0.9109], ["I", "8c", 0.225, 0.225, 0.2527]], "relaxed_in": "r²SCAN+rVV10", "starting_structure": "a guess, made by putting other elements into another crystal's structure, with its cell estimated from like compounds, by learned potentials and a fit to DFT's volumes"}, "ground_state": {"method": "r²SCAN+rVV10", "program": "dft", "energy_above_hull_meV_per_atom": 37, "magnetic_order": "none"}, "notes_on_the_results": {"notes": ["The parameters are for atoms at rest. Velocities are for the γ ray of 77.3 keV. The splitting has the sign of eQVzz, for the ground level's tabulated quadrupole moment Q of +547 mb (Stone, IAEA, INDC(NDS)-0833, 2021).", "At Au the isomer shift comes out as +0.23 mm/s.", "By Löwdin's projections in the DFT code, Au's d orbitals hold 9.56 electrons, and dxy + dx²−y² − (dxz + dyz)/2 − dz² is −0.35, with z along the axis of Vzz. These counts move charge from anions to cations, so they compare only between sites with like neighbours, and to about 0.03 electron. A positive imbalance makes Vzz more positive, but uneven p orbitals, which aren't counted, often outweigh it.", "The isomer shift is against a source in Pt, from the density at the nucleus by a straight line that is fitted to the measured shifts of 12 sites. It misses those by nearly a fifth of their range, so the shift isn't given as a value.", "The remaining notes are on the crystal's structure and ground state.", "The crystal's relaxation moved far from the starting structure.", "In our tests on compounds of Rh, Ir, Pd, Pt or Au with oxygen or a halogen, so narrow a gap in r²SCAN+rVV10 was typically 45 to 65% narrower than HSE06's, which may itself be too wide."]}, "run_times": {"this_property": ["r²SCAN+rVV10 single point with electric field gradients (8 atoms, 5×5×5 k-mesh): 28 s on 4 vCPUs (Intel Xeon).", "r²SCAN+rVV10 single point (8 atoms, 5×5×5 k-mesh): 92 s on 4 vCPUs (Intel Xeon).", "Together these used 8.0 vCPU-minutes."]}}